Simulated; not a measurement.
{"formula": "ZrPd6Te", "space_group": "P4/mmm", "property": "relaxed structure and formation energy", "method": {"name": "r²SCAN", "program": "dft", "known_error": "On alloys and other crystals with few anions or none in our tests, it missed measured formation enthalpies by 0.05 eV per atom and volumes by 1.5% on average. Its competing phases and elements may have used any of our builds. Put on one zero, their energies agreed within 0.13 meV per atom in nine of ten, but about one magnetic run in fifty ended in another state."}, "notes": ["A learned potential took the relaxation's first steps, and DFT finished it. No distortion of lower symmetry was looked for, except any that an order of spins or orbitals brings, so the crystal may be unstable against one.", "The values with spin–orbit coupling rest on a further run, with no atom moved. All the others leave it out.", "The hull is built from a list of measured and predicted phases of these elements, in the same method. Most of those were relaxed by a learned potential and then loosely by DFT, which in a few left the potential's cell as it was.", "In our tests the cohesive energies of 22 transition metals missed by 0.4 eV per atom on average, and a compound carries its elements' errors in proportion.", "The states at the Fermi level are averaged over about 0.1 eV.", "A label such as Pd1 counts that element's sites, in the structure's order.", "Our list of phases has no other structure of this formula, so none was compared."], "values": {"formation_energy_eV_per_atom": -0.521, "energy_above_hull_meV_per_atom": 57, "cohesive_energy_eV_per_atom": 4.59, "band_gap_eV": 0.0, "states_at_fermi_level_per_eV_per_atom": 0.52, "unenhanced_sommerfeld_coefficient_mJ_per_K2_per_mol_of_atoms": 1.24, "density_g_per_cm3": 10.82, "volume_Å3_per_atom": 16.45, "magnetic_order": "none", "formation_energy_with_spin_orbit_eV_per_atom": -0.515, "band_gap_with_spin_orbit_eV": 0.0, "states_at_fermi_level_with_spin_orbit_per_eV_per_atom": 0.53, "dimensions_of_bonding": 3, "is_polar": false, "nearest_neighbours_Å": {"Pd–Pd": 2.8, "Zr–Pd": 2.8, "Pd–Te": 2.84}, "neighbours": {"Zr": "12 Pd (8 at 2.80 and 4 at 2.84 Å) [cuboctahedron]", "Pd1": "8 Pd at 2.80 Å and 4 Zr at 2.84 Å [cuboctahedron]", "Pd2": "4 Te at 2.84 Å and 8 Pd at 2.93 Å", "Pd3": "2 Zr at 2.80 Å, 8 Pd (2 at 2.80, 4 at 2.84 and 2 at 2.93 Å) and 2 Te at 2.93 Å", "Te": "12 Pd (4 at 2.84 and 8 at 2.93 Å) [TePd₁₂ cuboctahedron]"}, "lowest_mixture_of_other_formulas": [{"formula": "ZrPd5", "space_group": "Cmmm", "share_of_atoms": 0.562, "formation_energy_eV_per_atom": -0.617, "structure_is_by_analogy": true}, {"formula": "Pd3Te2", "space_group": "R32", "share_of_atoms": 0.312, "formation_energy_eV_per_atom": -0.398, "structure_is_from": "OQMD"}, {"formula": "ZrPd3", "space_group": "P6_3/mmc", "share_of_atoms": 0.125, "formation_energy_eV_per_atom": -0.847, "structure_is_from": "the Materials Project"}], "energy_above_that_mixture_meV_per_atom": 57}, "structure": {"cell": {"a": 4.018, "c": 8.151}, "sites": [["Zr", "1a", 0, 0, 0], ["Pd", "1c", 0.5, 0.5, 0], ["Pd", "1d", 0.5, 0.5, 0.5], ["Pd", "4i", 0, 0.5, 0.2386], ["Te", "1b", 0, 0, 0.5]], "relaxed_in": "r²SCAN", "before_relaxation": {"source": "a calculated one from the Alexandria database", "space_group": "P4/mmm", "cell": {"a": 4.055, "c": 8.184}, "sites": [["Zr", "1a", 0, 0, 0], ["Pd", "1c", 0.5, 0.5, 0], ["Pd", "1d", 0.5, 0.5, 0.5], ["Pd", "4i", 0, 0.5, 0.2404], ["Te", "1b", 0, 0, 0.5]]}}, "notes_on_the_results": {"notes": ["Through its 4 Te, Pd2 shares edges with 12 Pd, and corners with 20 Pd (Pd–Te–Pd 119 to 180°). Through its 2 Te, Pd3 shares edges with 3 Pd, and corners with 16 Pd (Pd–Te–Pd 58 to 180°). That count leaves out Zr.", "The formation energy is relative to ω-Zr (lower in r²SCAN than its usual form), fcc Pd (ferromagnetic in r²SCAN, unlike the real metal; the moments lower that metal by about 10 meV per Pd atom) and trigonal Te.", "No lower state came from starting with parallel or opposed spins."]}, "run_times": {"relaxation_and_ground_state": ["The learned potential PET-MAD, first guess at the structure, which DFT may not use (8 atoms): 16 s on 4 vCPUs (AMD EPYC).", "r²SCAN single point, 11 runs: from 8 s (8 atoms, 294 k-points, light settings) to 31 s (16 atoms, 147 k-points, spin-polarised, light settings) on 4 vCPUs (AMD EPYC), summing to 2.9 min.", "r²SCAN single point (16 atoms, 144 k-points, spin-polarised, light settings): 15 s on 16 vCPUs (AMD EPYC).", "r²SCAN relaxation (8 atoms, 294 k-points, 6 steps): 20 s on 4 vCPUs (AMD EPYC).", "r²SCAN single point with band energies (8 atoms, 384 k-points, bands at 160 k-points): 23 s on 4 vCPUs (AMD EPYC).", "r²SCAN single point with density of states (8 atoms, 144 k-points, 1,152-point k-mesh for the density of states): 20 s on 4 vCPUs (AMD EPYC).", "r²SCAN+SOC single point with density of states (8 atoms, 144 k-points, 1,152-point k-mesh for the density of states): 23 s on 16 vCPUs (AMD EPYC).", "Together these used 27 vCPU-minutes."]}}